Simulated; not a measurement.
{"formula": "K2TeOF4", "space_group": "Cmcm", "property": "electric field gradients and quadrupole couplings", "method": {"name": "r²SCAN", "program": "dft", "known_error": "In our tests on 74 crystals, 83 quadrupole couplings of various elements lay typically 10% from the measured ones, and within 25% four times in five, though small ones can be far off."}, "notes": ["The gradients are for atoms at rest. Vzz is the tensor's principal value of largest size. A coupling is the size of eQVzz/h, for the isotope's tabulated quadrupole moment Q (Stone, IAEA, INDC(NDS)-0833, 2021). A site's number counts its element's sites in the structure's order.", "Spin–orbit coupling is left out, which can move the gradients at and beside Te. In our tests it moved some heavy elements' by next to nothing, and Bi's in Bi₂Se₃ by over half.", "The remaining notes are on the crystal's structure and ground state.", "The gap of a halide in r²SCAN is typically 25 to 35% too narrow, by our tests."], "structure": {"cell": {"a": 6.257, "b": 13.48, "c": 6.638}, "sites": [["K", "4c", 0, 0.0616, 0.25], ["K", "4c", 0, 0.7463, 0.25], ["Te", "4c", 0, 0.3943, 0.25], ["O", "4c", 0, 0.2612, 0.25], ["F", "16h", 0.2401, 0.3892, 0.0346]], "relaxed_in": "r²SCAN", "starting_structure": "a calculated one from the Materials Project"}, "values": {"sites": {"K1": {"Vzz_1e21_V_per_m2": -1.1, "asymmetry": 0.54, "Vzz_axis": "along c", "isotope": "39K", "quadrupole_coupling_size_MHz": 1.6, "highest_NQR_line_MHz": 0.837}, "K2": {"Vzz_1e21_V_per_m2": 1.04, "asymmetry": 0.52, "Vzz_axis": "along b", "isotope": "39K", "quadrupole_coupling_size_MHz": 1.51, "highest_NQR_line_MHz": 0.789}, "Te": {"Vzz_1e21_V_per_m2": -83.9, "asymmetry": 0.01}, "O": {"Vzz_1e21_V_per_m2": 12.6, "asymmetry": 0.05, "isotope": "17O", "quadrupole_coupling_size_MHz": 7.79, "highest_NQR_line_MHz": 2.34}, "F": {"Vzz_1e21_V_per_m2": 8.79, "asymmetry": 0.37}}}, "ground_state": {"method": "r²SCAN", "program": "dft", "energy_above_hull_meV_per_atom": 9, "magnetic_order": "none"}, "run_times": {"this_property": ["r²SCAN single point with electric field gradients (16 atoms, 144 k-points): 19 s on 4 vCPUs (AMD EPYC)."]}}